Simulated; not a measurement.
{"formula": "ZnInPS", "space_group": "R3m", "property": "surface energy and band edges", "of": {"face": "(0 1 -1 2)", "terminations": ["ZnIn, with PS at 0.82 Å beneath it as cut", "PS, with ZnIn at 0.82 Å beneath it as cut"]}, "method": {"name": "r²SCAN on a slab", "program": "dft"}, "notes": ["The cut breaks 3.6 In–P (2.49 Å) and 3.6 Zn–S (2.45 Å) bonds per nm², for the two new faces together.", "The slab's two sides differ, so its energy and stress are their means, and any pair of numbers is in the order of the terminations.", "The slab is bare and stoichiometric. A learned potential (PET-OMat) chose its cut.", "The remaining notes are on the crystal's structure and ground state.", "The gap in r²SCAN is typically 20 to 30% too narrow, by our tests."], "caution": "Some of these results are doubtful; see the notes after them.", "structure": {"cell": {"a": 4.033, "c": 19.538}, "sites": [["Zn", "3a", 0, 0, 0], ["In", "3a", 0, 0, 0.4977], ["P", "3a", 0, 0, 0.1196], ["S", "3a", 0, 0, 0.6279]], "relaxed_in": "r²SCAN", "starting_structure": "a calculated one from the Alexandria database", "slab": {"atoms": 56, "thickness_A": 23.0, "surface_cell": {"a": 6.92, "b": 8.07, "gamma": 90.0}}}, "values": {"mean_surface_energy_J_per_m2": null, "ionisation_energy_eV": null, "electron_affinity_eV": null}, "ground_state": {"method": "r²SCAN", "program": "dft", "energy_above_hull_meV_per_atom": 67, "magnetic_order": "none"}, "notes_on_the_results": {"notes": ["As cut, the slab has an electric field inside, from a polar cut or from charge that passes between its sides, and it wasn't relaxed. Another termination of this face needn't have one. Such a field tilts a slab's levels, and makes its energy depend on its thickness. So its figures are unreliable, and none is given as a value."], "on_the_method": {"known_error": "None applies, since it gives no value."}}, "run_times": {"this_property": ["The learned potential PET-OMat, first guess at the structure, which DFT may not use (4 atoms): 10 s on 4 vCPUs (Intel Xeon).", "The learned potential PET-OMat, screening and relaxations of candidate slabs, 4 runs (at most 128 atoms): from 28 s (1 face) to 3.3 min (12 faces) on 16 vCPUs (AMD EPYC), summing to 5.5 min.", "r²SCAN relaxation in a fixed cell, 5 runs (cell with vacuum): from 8 s (20 atoms, 16 k-points, 5 steps) to 73 s (28 atoms, 81 k-points, 2 steps) on 16 vCPUs, summing to 2.7 min.", "r²SCAN single point, 10 runs: from 4 s (4 atoms, 120 k-points) to 63 s (28 atoms, 15 k-points, cell with vacuum) on 4 vCPUs, summing to 3.3 min.", "r²SCAN single point, 8 runs: from 9 s (20 atoms, 49 k-points, cell with vacuum) to 2.3 min (28 atoms, 112 k-points, cell with vacuum) on 16 vCPUs, summing to 6.8 min.", "r²SCAN single point with band energies, 2 runs (cell with vacuum): 31 s (40 atoms, 9 k-points, bands at 20 k-points) and 2.2 min (28 atoms, 112 k-points, bands at 32 k-points) on 16 vCPUs (AMD EPYC).", "r²SCAN single point with band energies, 2 runs (4 atoms, bands at 1 k-point): 4 s (196 k-points) and 4 s (108 k-points) on 4 vCPUs (AMD EPYC).", "HSE06 single point (4 atoms, 196 k-points): 8 s on 16 vCPUs (AMD EPYC).", "HSE06 single point, 2 runs (cell with vacuum): 13 s (28 atoms, 4 k-points) and 24 s (20 atoms, 15 k-points) on 16 vCPUs (AMD EPYC).", "Together these used 5.1 vCPU-hours.", "These runs were for 4 cuts of its faces together."]}}